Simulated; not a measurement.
{"formula": "ZrPdZn", "space_group": "P-62m", "property": "relaxed structure and formation energy", "method": {"name": "r²SCAN", "program": "our DFT code", "known_error": "On alloys and other crystals with few anions or none in our tests, it missed measured formation enthalpies by 0.05 eV per atom and volumes by 1.5% on average. Its competing phases and elements may have used any of our builds. Put on one zero, their energies agreed within 0.13 meV per atom in nine of ten, but about one magnetic run in fifty ended in another state."}, "notes": ["A learned potential took the relaxation's first steps, and DFT finished it. No distortion of lower symmetry was looked for, except any that an order of spins or orbitals brings, so the crystal may be unstable against one.", "The hull is built from a list of measured and predicted phases of these elements, in the same method. Most of those were relaxed by a learned potential and then loosely by DFT, which in a few left the potential's cell as it was.", "In our tests the cohesive energies of 22 transition metals missed by 0.4 eV per atom on average, and a compound carries its elements' errors in proportion.", "The states at the Fermi level are averaged over about 0.1 eV.", "A label such as Pd1 counts that element's sites, in the structure's order.", "The formation energy is relative to ω-Zr (lower in r²SCAN than its usual form), fcc Pd (ferromagnetic in r²SCAN, unlike the real metal; the moments lower that metal by about 10 meV per Pd atom) and hcp Zn."], "structure": {"cell": {"a": 7.198, "c": 3.456}, "sites": [["Zr", "3f", 0.3975, 0, 0], ["Pd", "1a", 0, 0, 0], ["Pd", "2d", "1/3", "2/3", 0.5], ["Zn", "3g", 0.7314, 0, 0.5]], "relaxed_in": "r²SCAN", "before_relaxation": {"source": "a calculated one from the Open Quantum Materials Database", "space_group": "P-62m", "cell": {"a": 7.306, "c": 3.424}, "sites": [["Zr", "3f", 0.3941, 0, 0], ["Pd", "1a", 0, 0, 0], ["Pd", "2d", "1/3", "2/3", 0.5], ["Zn", "3g", 0.7277, 0, 0.5]]}}, "values": {"formation_energy_eV_per_atom": -0.599, "energy_above_hull_meV_per_atom": 0, "cohesive_energy_eV_per_atom": 4.35, "band_gap_eV": 0.0, "states_at_fermi_level_per_eV_per_atom": 0.6, "unenhanced_sommerfeld_coefficient_mJ_per_K2_per_mol_of_atoms": 1.43, "density_g_per_cm3": 8.45, "volume_Å3_per_atom": 17.23, "magnetic_order": "none", "dimensions_of_bonding": 3, "is_polar": false, "nearest_neighbours_Å": {"Pd–Zn": 2.59, "Zr–Pd": 2.8}, "neighbours": {"Zr": "5 Pd (4 at 2.80 and 1 at 2.86 Å), 6 Zn (2 at 2.96 and 4 at 3.06 Å) and 2 Zr at 3.46 Å", "Pd1": "6 Zn at 2.59 Å and 3 Zr at 2.86 Å", "Pd2": "3 Zn at 2.66 Å and 6 Zr at 2.80 Å", "Zn": "4 Pd (2 at 2.59 and 2 at 2.66 Å) and 6 Zr (2 at 2.96 and 4 at 3.06 Å)"}, "shortest_distances_of_other_pairs_Å": {"Zn–Zn": 3.35, "Pd–Pd": 3.46}, "lowest_mixture_of_other_formulas": [{"formula": "Zr2Pd3Zn", "space_group": "P4mm", "share_of_atoms": 0.667, "formation_energy_eV_per_atom": -0.705, "structure_is_from": "OQMD"}, {"formula": "ZrZn2", "space_group": "Fd-3m", "share_of_atoms": 0.333, "formation_energy_eV_per_atom": -0.374, "structure_is_from": "the Materials Project"}], "energy_above_that_mixture_meV_per_atom": -4}, "notes_on_the_results": {"notes": ["An estimate puts this formula's other structure higher. It rests on a stored DFT result in VASP's r²SCAN, shifted by a fit to the scale of our DFT code's r²SCAN. Only the shift depends on a structure that a learned potential relaxed. The nearest is in space group P6_3/mmc, and is estimated to lie about 5 meV per atom higher.", "The relaxed crystal is itself among the listed phases, one from our own calculations.", "No lower state came from starting with parallel or opposed spins."]}, "run_times": {"relaxation_and_ground_state": ["The learned potential PET-MAD, first guess at the structure, which DFT may not use (9 atoms): 10 s on 4 vCPUs (AMD EPYC).", "Our DFT code, r²SCAN single point, 9 runs: from 9 s (9 atoms, 112 k-points, spin-polarised) to 63 s (18 atoms, 5×5×5 k-mesh, spin-polarised, light settings) on 4 vCPUs, summing to 4.3 min.", "Our DFT code, r²SCAN single point, 3 runs (18 atoms, 180 k-points, spin-polarised, light settings): 23 to 49 s each on 16 vCPUs, summing to 1.8 min.", "Our DFT code, r²SCAN relaxation (9 atoms, 275 k-points, 6 steps): 41 s on 4 vCPUs (Intel Xeon).", "Our DFT code, r²SCAN single point with band energies (9 atoms, 396 k-points, bands at 140 k-points): 11 s on 16 vCPUs (Intel Xeon).", "Together these used 51 vCPU-minutes."]}}